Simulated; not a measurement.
{"formula": "MnAu4Bi", "space_group": "P4/mmm", "property": "band gap", "method": {"name": "HSE06, without phonons or spin–orbit coupling", "program": "dft", "known_error": "In our tests HSE06 closed several narrow gaps, of up to 0.3 eV, and an optical one of 0.75 eV. A zero can also be false where the real crystal has a lower symmetry."}, "notes": ["The run keeps the crystal's symmetry, so it could miss a gap that needs orbitals or charges to order.", "The remaining notes are on the crystal's structure and ground state.", "r²SCAN can give a metal moments that are too large, or that the real one lacks, and can choose the wrong order."], "caution": "The crystal's structure or ground state is in some doubt; see the notes after the results.", "values": {"band_gap_eV": 0.0}, "structure": {"cell": {"a": 3.487, "c": 9.508}, "sites": [["Mn", "1a", 0, 0, 0], ["Au", "2g", 0, 0, 0.2997], ["Au", "2h", 0.5, 0.5, 0.146], ["Bi", "1d", 0.5, 0.5, 0.5]], "relaxed_in": "r²SCAN", "starting_structure": "a calculated one from the Alexandria database"}, "ground_state": {"method": "r²SCAN", "program": "dft", "energy_above_hull_meV_per_atom": 83, "band_gap_eV": 0.0, "band_gap_with_spin_orbit_eV": 0.0, "magnetic_order": "ferromagnetic", "kind_of_order_is_decided_in_this_method": false}, "notes_on_the_results": {"notes": ["Neither spin has a gap at the Fermi level in HSE06.", "The remaining notes are on the crystal's structure and ground state.", "The magnetic order is undecided, since the lowest states are too close to rank with confidence."]}, "run_times": {"this_property": ["HSE06 single point with band energies (6 atoms, 128 k-points, bands at 6 k-points, spin-polarised): 27 s on 16 vCPUs (AMD EPYC).", "HSE06 single point (6 atoms, 128 k-points, spin-polarised): 15 s on 16 vCPUs (AMD EPYC).", "Together these used 11 vCPU-minutes."]}}